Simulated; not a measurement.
{"formula": "V2WAl", "space_group": "P4/mmm", "property": "relaxed structure and formation energy", "method": {"name": "r²SCAN", "program": "dft", "known_error": "On magnetic metals in our tests, it missed measured formation enthalpies by 0.08 eV per atom and volumes by 2% on average. Its competing phases and elements may have used any of our builds. Put on one zero, their energies agreed within 0.13 meV per atom in nine of ten, but about one magnetic run in fifty ended in another state."}, "notes": ["A learned potential took the relaxation's first steps, and DFT finished it. No distortion of lower symmetry was looked for, except any that an order of spins or orbitals brings, so the crystal may be unstable against one.", "The values with spin–orbit coupling rest on a further run, with no atom moved and the spins started along c. All the others leave it out.", "In our tests the cohesive energies of 22 transition metals missed by 0.4 eV per atom on average, and a compound carries its elements' errors in proportion.", "The states at the Fermi level are averaged over about 0.1 eV.", "The formation energy is relative to bcc V, bcc W and fcc Al.", "r²SCAN can give a metal moments that are too large, or that the real one lacks, and can choose the wrong order."], "values": {"formation_energy_eV_per_atom": -0.181, "energy_above_hull_meV_per_atom": 59, "cohesive_energy_eV_per_atom": 5.41, "band_gap_eV": 0.0, "states_at_fermi_level_per_eV_per_atom": 0.56, "unenhanced_sommerfeld_coefficient_mJ_per_K2_per_mol_of_atoms": 1.33, "density_g_per_cm3": 8.91, "volume_Å3_per_atom": 14.57, "magnetic_order": "antiferromagnetic", "kind_of_order_is_decided_in_this_method": true, "net_moment_μB_per_formula_unit": 0.0, "formation_energy_with_spin_orbit_eV_per_atom": -0.172, "band_gap_with_spin_orbit_eV": 0.0, "states_at_fermi_level_with_spin_orbit_per_eV_per_atom": 0.58, "dimensions_of_bonding": 3, "is_polar": false, "nearest_neighbours_Å": {"V–W": 2.65, "V–Al": 2.69}, "neighbours": {"V": "4 W at 2.65 Å, 4 Al at 2.69 Å and 6 V (1 at 2.86, 1 at 3.02 and 4 at 3.15 Å)", "W": "8 V at 2.65 Å, 2 Al at 2.94 Å and 4 W at 3.15 Å", "Al": "8 V at 2.69 Å, 2 W at 2.94 Å and 4 Al at 3.15 Å"}, "lowest_mixture_of_other_formulas": [{"formula": "VAl", "space_group": "P2_1/m", "share_of_atoms": 0.333, "formation_energy_eV_per_atom": -0.351, "structure_is_from": "OQMD"}, {"formula": "V3Al", "space_group": "Fm-3m", "share_of_atoms": 0.333, "formation_energy_eV_per_atom": -0.278, "structure_is_from": "our own calculations"}, {"formula": "VW3", "space_group": "Fm-3m", "share_of_atoms": 0.333, "formation_energy_eV_per_atom": -0.092, "structure_is_from": "the Materials Project"}], "energy_above_that_mixture_meV_per_atom": 59}, "structure": {"cell": {"a": 3.148, "c": 5.883}, "sites": [["V", "2g", 0, 0, 0.2432], ["W", "1c", 0.5, 0.5, 0], ["Al", "1d", 0.5, 0.5, 0.5]], "relaxed_in": "r²SCAN", "before_relaxation": {"source": "a calculated one from the Alexandria database", "space_group": "P4/mmm", "cell": {"a": 3.165, "c": 5.838}, "sites": [["V", "2g", 0, 0, 0.2432], ["W", "1c", 0.5, 0.5, 0], ["Al", "1d", 0.5, 0.5, 0.5]]}}, "notes_on_the_results": {"notes": ["The hull is built from a list of measured and predicted phases of these elements, in the same method. Most of those were relaxed by a learned potential and then loosely by DFT, which in a few left the potential's cell as it was. Where a further search of such a phase's structure and magnetic order ended lower and lowers the hull, that result counts.", "Another structure of this formula, one built by analogy with a form of Mn₂WAl, in space group Fm-3m, lies 22 meV per atom above the crystal."]}, "run_times": {"relaxation_and_ground_state": ["The learned potential PET-OMat, first guess at the structure, which DFT may not use (4 atoms): 7 s on 4 vCPUs (AMD EPYC).", "r²SCAN single point, 14 runs: from 5 s (4 atoms, 512 k-points, light settings) to 17 s (8 atoms, 256 k-points, spin-polarised, light settings) on 4 vCPUs (AMD EPYC), summing to 2.2 min.", "r²SCAN relaxation, 3 runs (4 atoms, 648 k-points, spin-polarised): from 13 s to 24 s (both of those: 6 steps) on 4 vCPUs (AMD EPYC), summing to 52 s.", "r²SCAN relaxation, 3 runs (4 atoms, spin-polarised): from 16 s to 20 s (both of those: 3,600 k-points, 5 steps) on 16 vCPUs (AMD EPYC), summing to 55 s.", "r²SCAN single point, 7 runs (8 atoms, 256 k-points, spin-polarised, light settings): 14 to 65 s each on 4 vCPUs (AMD EPYC), summing to 4.5 min.", "r²SCAN single point with band energies (4 atoms, 3,584 k-points, bands at 333 k-points, spin-polarised): 17 s on 16 vCPUs (AMD EPYC).", "r²SCAN single point with density of states (4 atoms, 2,744 k-points, spin-polarised): 13 s on 16 vCPUs (AMD EPYC).", "r²SCAN+SOC single point with density of states (4 atoms, 2,744 k-points): 23 s on 16 vCPUs (AMD EPYC).", "Together these used 60 vCPU-minutes."]}}